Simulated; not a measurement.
{"formula": "WNiB", "space_group": "I4/mcm", "property": "random alloy", "of": {"alloy": "(W1-xNix)2B", "x": 0.5}, "method": {"name": "r²SCAN on a special quasirandom cell of 48 atoms, at 0 K and without the entropy of mixing", "program": "The DFT code, and icet 4.0 for the arrangement", "known_error": "We have no test on such alloys, and in our tests on eight alloys of two metals, the mixing energy missed the measured or fitted one by 17 meV per atom on average, and by 48 in Cu–Au."}, "notes": ["Neither end member was found to have moments, and the cell was calculated without spin."], "structure": {"cell": {"a": 5.326, "c": 4.498}, "sites": [[{"W": 0.5, "Ni": 0.5}, "8h", 0.1683, 0.6683, 0], ["B", "4a", 0, 0, 0.25]], "relaxed_in": "r²SCAN", "starting_structure": "one between the relaxed W2B and Ni2B, both begun in the structure of W2B, which is a measured one from the Crystallography Open Database"}, "values": {"mixing_energy_meV_per_atom": 147.6, "interaction_parameter_eV_per_shared_site": 0.886, "formation_energy_eV_per_atom": -0.129, "density_g_per_cm3": 13.19, "volume_Å3_per_atom": 10.63, "volume_above_vegards_law_percent": 3.4}, "ground_state": {"method": "r²SCAN", "program": "dft", "energy_above_hull_meV_per_atom": 253}, "notes_on_the_results": {"notes": ["Among measured and predicted phases the hull is of W2NiB2 (Immm), WNi4 (I4/m) and Ni3B (Pnma), and lies 105 meV per atom below the end members in this structure, from which the mixing energy is taken.", "The mixing energy takes the end members on the cell's own k-points, and would be 147.7 meV per atom with them on their usual meshes. In our tests on small cells of metals, the k-points left errors of up to 4 meV per atom in the mixing energy.", "The structure is the supercell's average, in W2B's symmetry, and the atoms lie up to 0.41 Å from its sites. A learned potential took the relaxation's first steps, and DFT finished it.", "The formation energy is relative to ferromagnetic fcc Ni, bcc W and α-rhombohedral B.", "Another structure of this formula, one built by analogy with a form of WFeB, in space group Pnma, lies 239 meV per atom below the crystal. That structure has a formation energy of −0.368 eV per atom and 10.2 Å³ per atom, and is listed with 12 atoms in its primitive cell. On its own mesh of k-points, that structure's gap is zero in r²SCAN."]}, "run_times": {"this_property": ["r²SCAN single point, 5 runs (6 atoms): from 4 s (8×8×8 k-mesh, light settings) to 8 s (8×8×8 k-mesh, spin-polarised, light settings) on 4 vCPUs, summing to 29 s.", "r²SCAN relaxation, 2 runs (6 atoms): 5 s (8×8×8 k-mesh, 7 steps) and 12 s (11×11×11 k-mesh, 5 steps) on 4 vCPUs.", "r²SCAN single point with band energies (6 atoms, 576 k-points, bands at 248 k-points): 10 s on 4 vCPUs (Intel Xeon 6975P-C).", "r²SCAN single point with density of states (6 atoms, 256 k-points, 2,048-point k-mesh for the density of states): 5 s on 4 vCPUs (Intel Xeon 6975P-C).", "r²SCAN+SOC single point with density of states (6 atoms, 256 k-points, 2,048-point k-mesh for the density of states): 24 s on 4 vCPUs (Intel Xeon).", "The learned potential PET-OMat, first guess at the structure, which DFT may not use (6 atoms): 9 s on 4 vCPUs (AMD EPYC).", "r²SCAN single point, 14 runs: from 5 s (6 atoms, 720 k-points, light settings) to 16 s (12 atoms, 360 k-points, spin-polarised, light settings) on 4 vCPUs (AMD EPYC), summing to 2.2 min.", "r²SCAN single point (48 atoms, 6×6×6 k-mesh): 2.4 min on 16 vCPUs (AMD EPYC).", "r²SCAN relaxation, 3 runs (6 atoms): from 6 s (7×7×7 k-mesh, 2 steps) to 11 s (9×9×9 k-mesh, 9 steps) on 4 vCPUs (AMD EPYC), summing to 24 s.", "r²SCAN relaxation (48 atoms, 96 k-points, 4 steps): 1.9 min on 16 vCPUs (AMD EPYC).", "r²SCAN single point with band energies (6 atoms, 864 k-points, bands at 349 k-points): 13 s on 4 vCPUs (AMD EPYC).", "The learned potential PET-MAD, relaxations of the shaken end members, with the choice of their supercell (48 atoms): 44 s on 4 vCPUs (AMD EPYC).", "icet and the learned potential PET-MAD, search for a special quasirandom structure, and its relaxation to start DFT from (48 atoms): 45 s on 4 vCPUs (AMD EPYC).", "r²SCAN relaxation, unconverged (48 atoms, 96 k-points, 6 steps): 3.7 min on 16 vCPUs (AMD EPYC).", "Together these used 2.5 vCPU-hours.", "Of these, the runs added for a random alloy's supercell (methods run: r²SCAN, a learned potential) used 2.5 vCPU-hours.", "A calculation may also rest on runs that weren't added for it.", "Its runs, timed or not, include those on its pure end members."]}}